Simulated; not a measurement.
{"material": "amorphous Hf₀.₅Ti₀.₅O₁.₄₅N₀.₃₆ on GaN", "family": "amorphous insulators on GaN and silicon carbide", "design": {"channel": "GaN", "host": "Hf", "guest": "Ti", "share": 0.5, "nitrogen": 0.2}, "what": "one periodic stack of amorphous Hf₀.₅Ti₀.₅O₁.₄₅N₀.₃₆ and GaN(0001), with two interfaces", "formula": "Ga120Hf20Ti20H18N136O65", "method": "Quenched from the melt with the learned potential PET-MAD, and partly relaxed in r²SCAN with the channel's inner planes held. The barriers use this stack's line-up, HSE06 edges for the channel, and dielectric-dependent PBE0 edges for the vibrating glass. The channel is two mirrored halves, whose backs are capped with hydrogen and face each other across a gap.", "check_against_measurements": {"summary": "Barriers for holes were compared with 18 photoemission values from three groups, mostly of simple oxides on GaN. A change of insulator within one group's values was 0.63 eV off, against 1.03 eV for predicting no change, but among the metal oxides alone it was hardly better than predicting no change. Barriers for electrons failed the same check (1.6 eV off, no better than no change), and oxynitrides, the interface's own dipole and the other properties are unchecked.", "properties": {"barrier for holes": {"bar": "missed, with an error in a change of 0.63 eV, where 0.5 was allowed and predicting no change gives 1.03", "least_change_taken_as_resolved": "0.65 eV"}}, "failed": {"barrier for electrons": "an error in a change of 1.63 eV, against a bar of 0.50 and 1.60 for predicting no change"}}, "known_limit": "Against 12 measured cases on GaN and SiC, ten of this method's conduction edges were within about 0.8 eV, as often high as low. MgO's was about 3 eV too low, and that of an oxide of Al and Ti 1.5 eV too high. So a change in the barrier for electrons between insulators was no better than predicting none.", "caveats": ["By our own rule, a cell is partly crystallised if its cations' strongest Bragg peak is over half a perfect crystal's. Glassy ones have 0.15 to 0.4 of it, and some lie between.", "The hybrid's gaps of these glasses can miss those of real films by about 2 eV either way. Silica's is 9.9 eV against a measured 8.9 (Afanas'ev and Stesmans, 2000), and MgO's barriers on GaN are 2.3 eV for holes and 0.1 for electrons, against a measured 1.2 and 2.8 (Supardan and colleagues, 2019)."], "against_photoemission": "This very pair wasn't compared. In the check's HfO₂ on GaN, the barrier for holes is 0.31 eV above the median of 2 series of measurements (whose values span 1.3 eV). In the check's TiO₂ on GaN, the insulator's conduction edge over the channel's valence edge is 0.53 eV above one group's measured value, and the barrier for holes is 0.34 eV above one group's measured value. Nitrogen moves the valence edge, and this design may miss by another amount.", "quench_ps": 13.8, "partly_crystallised": false, "strongest_bragg_peak_of_the_cations": 0.235, "barriers_ev": {"electrons": 1.005, "holes": -0.154}, "r2scan_gap_at_one_k_point_ev": 1.904, "largest_force_left_ev_angstrom": 0.051, "structure_from_learned_potential": {"lattice_angstrom": [[9.567, 5.524, 0.0], [-9.567, 5.524, 0.0], [0.0, 0.0, 44.584]], "sites_fractional": [["Ga", 0.005, 0.5017, 0.6278], ["Ga", 0.1678, 0.8343, 0.6282], ["Ga", 0.003, 0.9985, 0.6294], ["Ga", 0.169, 0.3318, 0.6307], ["Ga", 0.3354, 0.6662, 0.6301], ["Ga", 0.3373, 0.1721, 0.6304], ["Ga", 0.499, 0.5006, 0.6298], ["Ga", 0.6675, 0.8332, 0.6277], ["Ga", 0.4992, 0.9986, 0.6281], ["Ga", 0.6699, 0.336, 0.6266], ["Ga", 0.8347, 0.666, 0.6279], ["Ga", 0.8316, 0.1631, 0.6302], ["N", 0.1711, 0.6697, 0.6145], ["N", 0.3335, 0.0024, 0.6149], ["N", 0.1681, 0.1664, 0.6154], ["N", 0.3323, 0.4988, 0.6151], ["N", 0.4997, 0.8326, 0.614], ["N", 0.5026, 0.3365, 0.6143], ["N", 0.667, 0.6651, 0.6152], ["N", 0.8367, 0.9994, 0.6152], ["N", 0.6667, 0.1661, 0.6151], ["N", 0.838, 0.5018, 0.6138], ["N", 0.0013, 0.8327, 0.6142], ["N", 0.0007, 0.3303, 0.6162], ["Ga", 0.1679, 0.6675, 0.5709], ["Ga", 0.3333, 0.0007, 0.5711], ["Ga", 0.1671, 0.1668, 0.5715], ["Ga", 0.333, 0.4997, 0.5714], ["Ga", 0.4993, 0.8328, 0.5708], ["Ga", 0.4997, 0.3337, 0.5709], ["Ga", 0.6663, 0.6659, 0.5711], ["Ga", 0.8342, 0.0001, 0.5712], ["Ga", 0.6668, 0.1663, 0.5709], ["Ga", 0.8343, 0.5006, 0.5704], ["Ga", 0.0004, 0.8336, 0.5707], ["Ga", 0.0004, 0.3325, 0.5716], ["N", 0.0, 0.5, 0.5567], ["N", 0.1667, 0.8333, 0.5567], ["N", 0.0, 0.0, 0.5567], ["N", 0.1667, 0.3333, 0.5567], ["N", 0.3333, 0.6667, 0.5567], ["N", 0.3333, 0.1667, 0.5567], ["N", 0.5, 0.5, 0.5567], ["N", 0.6667, 0.8333, 0.5567], ["N", 0.5, 0.0, 0.5567], ["N", 0.6667, 0.3333, 0.5567], ["N", 0.8333, 0.6667, 0.5567], ["N", 0.8333, 0.1667, 0.5567], ["Ga", 0.0, 0.5, 0.5128], ["Ga", 0.1667, 0.8333, 0.5128], ["Ga", 0.0, 0.0, 0.5128], ["Ga", 0.1667, 0.3333, 0.5128], ["Ga", 0.3333, 0.6667, 0.5128], ["Ga", 0.3333, 0.1667, 0.5128], ["Ga", 0.5, 0.5, 0.5128], ["Ga", 0.6667, 0.8333, 0.5128], ["Ga", 0.5, 0.0, 0.5128], ["Ga", 0.6667, 0.3333, 0.5128], ["Ga", 0.8333, 0.6667, 0.5128], ["Ga", 0.8333, 0.1667, 0.5128], ["N", 0.1667, 0.6667, 0.4984], ["N", 0.3333, 1.0, 0.4984], ["N", 0.1667, 0.1667, 0.4984], ["N", 0.3333, 0.5, 0.4984], ["N", 0.5, 0.8333, 0.4984], ["N", 0.5, 0.3333, 0.4984], ["N", 0.6667, 0.6667, 0.4984], ["N", 0.8333, 1.0, 0.4984], ["N", 0.6667, 0.1667, 0.4984], ["N", 0.8333, 0.5, 0.4984], ["N", 0.0, 0.8333, 0.4984], ["N", 1.0, 0.3333, 0.4984], ["Ga", 0.1667, 0.6667, 0.4546], ["Ga", 0.3333, 1.0, 0.4546], ["Ga", 0.1667, 0.1667, 0.4546], ["Ga", 0.3333, 0.5, 0.4546], ["Ga", 0.5, 0.8333, 0.4546], ["Ga", 0.5, 0.3333, 0.4546], ["Ga", 0.6667, 0.6667, 0.4546], ["Ga", 0.8333, 1.0, 0.4546], ["Ga", 0.6667, 0.1667, 0.4546], ["Ga", 0.8333, 0.5, 0.4546], ["Ga", 0.0, 0.8333, 0.4546], ["Ga", 1.0, 0.3333, 0.4546], ["N", 0.0, 0.5, 0.4402], ["N", 0.1667, 0.8333, 0.4402], ["N", 0.0, 0.0, 0.4402], ["N", 0.1667, 0.3333, 0.4402], ["N", 0.3333, 0.6667, 0.4402], ["N", 0.3333, 0.1667, 0.4402], ["N", 0.5, 0.5, 0.4402], ["N", 0.6667, 0.8333, 0.4402], ["N", 0.5, 0.0, 0.4402], ["N", 0.6667, 0.3333, 0.4402], ["N", 0.8333, 0.6667, 0.4402], ["N", 0.8333, 0.1667, 0.4402], ["Ga", 0.0, 0.5, 0.3963], ["Ga", 0.1667, 0.8333, 0.3963], ["Ga", 0.0, 0.0, 0.3963], ["Ga", 0.1667, 0.3333, 0.3963], ["Ga", 0.3333, 0.6667, 0.3963], ["Ga", 0.3333, 0.1667, 0.3963], ["Ga", 0.5, 0.5, 0.3963], ["Ga", 0.6667, 0.8333, 0.3963], ["Ga", 0.5, 0.0, 0.3963], ["Ga", 0.6667, 0.3333, 0.3963], ["Ga", 0.8333, 0.6667, 0.3963], ["Ga", 0.8333, 0.1667, 0.3963], ["N", 0.1667, 0.6667, 0.3819], ["N", 0.3333, 1.0, 0.3819], ["N", 0.1667, 0.1667, 0.3819], ["N", 0.3333, 0.5, 0.3819], ["N", 0.5, 0.8333, 0.3819], ["N", 0.5, 0.3333, 0.3819], ["N", 0.6667, 0.6667, 0.3819], ["N", 0.8333, 1.0, 0.3819], ["N", 0.6667, 0.1667, 0.3819], ["N", 0.8333, 0.5, 0.3819], ["N", 0.0, 0.8333, 0.3819], ["N", 1.0, 0.3333, 0.3819], ["H", 0.3333, 1.0, 0.3591], ["H", 0.1667, 0.1667, 0.3591], ["H", 0.3333, 0.5, 0.3591], ["H", 0.5, 0.8333, 0.3591], ["H", 0.6667, 0.6667, 0.3591], ["H", 0.6667, 0.1667, 0.3591], ["H", 0.8333, 0.5, 0.3591], ["H", 0.0, 0.8333, 0.3591], ["H", 1.0, 0.3333, 0.3591], ["Ga", 0.9966, 0.4954, 0.9993], ["Ga", 0.1707, 0.8269, 0.0011], ["Ga", 0.0052, 0.0047, 0.0006], ["Ga", 0.1678, 0.3305, 0.9998], ["Ga", 0.3403, 0.6669, 0.0006], ["Ga", 0.3501, 0.1709, 0.0011], ["Ga", 0.4992, 0.4978, 0.999], ["Ga", 0.6687, 0.838, 0.9983], ["Ga", 0.5023, 0.9987, 0.002], ["Ga", 0.6457, 0.3187, 0.9996], ["Ga", 0.8319, 0.6639, 0.0068], ["Ga", 0.8301, 0.1715, 0.9989], ["N", 0.1663, 0.6588, 0.0149], ["N", 0.3332, 0.9965, 0.0146], ["N", 0.1761, 0.1659, 0.0139], ["N", 0.3338, 0.4975, 0.0142], ["N", 0.5041, 0.8319, 0.0159], ["N", 0.5009, 0.3421, 0.0178], ["N", 0.6668, 0.6694, 0.0131], ["N", 0.8352, 0.0045, 0.013], ["N", 0.6654, 0.1677, 0.0157], ["N", 0.8245, 0.491, 0.0119], ["N", 0.0016, 0.8319, 0.0134], ["N", 0.0004, 0.3322, 0.0138], ["Ga", 0.1671, 0.6651, 0.0584], ["Ga", 0.3338, 0.0, 0.0586], ["Ga", 0.169, 0.1676, 0.0581], ["Ga", 0.3334, 0.4994, 0.058], ["Ga", 0.5005, 0.8329, 0.0588], ["Ga", 0.5003, 0.3348, 0.0599], ["Ga", 0.6642, 0.6669, 0.0584], ["Ga", 0.8327, 0.0009, 0.0576], ["Ga", 0.6669, 0.1669, 0.0588], ["Ga", 0.832, 0.4965, 0.0584], ["Ga", 0.002, 0.8349, 0.0589], ["Ga", 0.0002, 0.3329, 0.0578], ["N", 0.0, 0.5, 0.0726], ["N", 0.1667, 0.8333, 0.0726], ["N", 0.0, 0.0, 0.0726], ["N", 0.1667, 0.3333, 0.0726], ["N", 0.3333, 0.6667, 0.0726], ["N", 0.3333, 0.1667, 0.0726], ["N", 0.5, 0.5, 0.0726], ["N", 0.6667, 0.8333, 0.0726], ["N", 0.5, 0.0, 0.0726], ["N", 0.6667, 0.3333, 0.0726], ["N", 0.8333, 0.6667, 0.0726], ["N", 0.8333, 0.1667, 0.0726], ["Ga", 0.0, 0.5, 0.1165], ["Ga", 0.1667, 0.8333, 0.1165], ["Ga", 0.0, 0.0, 0.1165], ["Ga", 0.1667, 0.3333, 0.1165], ["Ga", 0.3333, 0.6667, 0.1165], ["Ga", 0.3333, 0.1667, 0.1165], ["Ga", 0.5, 0.5, 0.1165], ["Ga", 0.6667, 0.8333, 0.1165], ["Ga", 0.5, 0.0, 0.1165], ["Ga", 0.6667, 0.3333, 0.1165], ["Ga", 0.8333, 0.6667, 0.1165], ["Ga", 0.8333, 0.1667, 0.1165], ["N", 0.1667, 0.6667, 0.1309], ["N", 0.3333, 1.0, 0.1309], ["N", 0.1667, 0.1667, 0.1309], ["N", 0.3333, 0.5, 0.1309], ["N", 0.5, 0.8333, 0.1309], ["N", 0.5, 0.3333, 0.1309], ["N", 0.6667, 0.6667, 0.1309], ["N", 0.8333, 1.0, 0.1309], ["N", 0.6667, 0.1667, 0.1309], ["N", 0.8333, 0.5, 0.1309], ["N", 0.0, 0.8333, 0.1309], ["N", 1.0, 0.3333, 0.1309], ["Ga", 0.1667, 0.6667, 0.1748], ["Ga", 0.3333, 1.0, 0.1748], ["Ga", 0.1667, 0.1667, 0.1748], ["Ga", 0.3333, 0.5, 0.1748], ["Ga", 0.5, 0.8333, 0.1748], ["Ga", 0.5, 0.3333, 0.1748], ["Ga", 0.6667, 0.6667, 0.1748], ["Ga", 0.8333, 1.0, 0.1748], ["Ga", 0.6667, 0.1667, 0.1748], ["Ga", 0.8333, 0.5, 0.1748], ["Ga", 0.0, 0.8333, 0.1748], ["Ga", 1.0, 0.3333, 0.1748], ["N", 0.0, 0.5, 0.1891], ["N", 0.1667, 0.8333, 0.1891], ["N", 0.0, 0.0, 0.1891], ["N", 0.1667, 0.3333, 0.1891], ["N", 0.3333, 0.6667, 0.1891], ["N", 0.3333, 0.1667, 0.1891], ["N", 0.5, 0.5, 0.1891], ["N", 0.6667, 0.8333, 0.1891], ["N", 0.5, 0.0, 0.1891], ["N", 0.6667, 0.3333, 0.1891], ["N", 0.8333, 0.6667, 0.1891], ["N", 0.8333, 0.1667, 0.1891], ["Ga", 0.0, 0.5, 0.233], ["Ga", 0.1667, 0.8333, 0.233], ["Ga", 0.0, 0.0, 0.233], ["Ga", 0.1667, 0.3333, 0.233], ["Ga", 0.3333, 0.6667, 0.233], ["Ga", 0.3333, 0.1667, 0.233], ["Ga", 0.5, 0.5, 0.233], ["Ga", 0.6667, 0.8333, 0.233], ["Ga", 0.5, 0.0, 0.233], ["Ga", 0.6667, 0.3333, 0.233], ["Ga", 0.8333, 0.6667, 0.233], ["Ga", 0.8333, 0.1667, 0.233], ["N", 0.1667, 0.6667, 0.2474], ["N", 0.3333, 1.0, 0.2474], ["N", 0.1667, 0.1667, 0.2474], ["N", 0.3333, 0.5, 0.2474], ["N", 0.5, 0.8333, 0.2474], ["N", 0.5, 0.3333, 0.2474], ["N", 0.6667, 0.6667, 0.2474], ["N", 0.8333, 1.0, 0.2474], ["N", 0.6667, 0.1667, 0.2474], ["N", 0.8333, 0.5, 0.2474], ["N", 0.0, 0.8333, 0.2474], ["N", 1.0, 0.3333, 0.2474], ["H", 0.3333, 1.0, 0.2702], ["H", 0.1667, 0.1667, 0.2702], ["H", 0.3333, 0.5, 0.2702], ["H", 0.5, 0.8333, 0.2702], ["H", 0.6667, 0.6667, 0.2702], ["H", 0.6667, 0.1667, 0.2702], ["H", 0.8333, 0.5, 0.2702], ["H", 0.0, 0.8333, 0.2702], ["H", 1.0, 0.3333, 0.2702], ["O", 0.4709, 0.8985, 0.8654], ["O", 0.0181, 0.5203, 0.6689], ["Ti", 0.1567, 0.1824, 0.9326], ["O", 0.8312, 0.5729, 0.8751], ["N", 0.201, 0.5669, 0.7272], ["Ti", 0.4256, 0.0307, 0.8807], ["Hf", 0.8205, 0.2247, 0.8018], ["O", 0.3646, 0.8714, 0.9148], ["O", 0.94, 0.8152, 0.7318], ["O", 0.8507, 0.3211, 0.7106], ["Ti", 0.1731, 0.6185, 0.9406], ["N", 0.7246, 0.4814, 0.7259], ["O", 0.3276, 0.3274, 0.916], ["O", 0.324, 0.3475, 0.8357], ["Ti", 0.8476, 0.4666, 0.695], ["Ti", 0.4285, 0.2518, 0.8409], ["Hf", 0.8549, 0.055, 0.8653], ["Hf", 0.5323, 0.3559, 0.695], ["O", 0.5546, 0.5505, 0.8912], ["O", 0.9005, 0.227, 0.761], ["N", 0.3311, 0.6584, 0.6729], ["O", 0.2802, 0.8136, 0.8188], ["N", 0.9862, 0.976, 0.846], ["O", 0.5618, 0.1459, 0.9119], ["O", 0.4845, 0.2916, 0.7799], ["O", 0.2401, 0.534, 0.9106], ["Hf", 0.5711, 0.4821, 0.7643], ["N", 0.1406, 0.5492, 0.8529], ["Ti", 0.969, 0.3733, 0.8608], ["O", 0.4585, 0.8277, 0.7778], ["O", 0.4917, 0.6951, 0.7218], ["N", 0.9091, 0.4333, 0.8227], ["Ti", 0.9893, 0.8173, 0.6911], ["O", 0.1576, 0.3352, 0.794], ["Hf", 0.2615, 0.7512, 0.7606], ["O", 0.0003, 0.6446, 0.7124], ["O", 0.5051, 0.4791, 0.9579], ["O", 0.4927, 0.2178, 0.97], ["O", 0.4721, 0.971, 0.6698], ["O", 0.0449, 0.2541, 0.8577], ["O", 0.951, 0.4823, 0.7622], ["Hf", 0.8339, 0.8855, 0.8086], ["O", 0.421, 0.648, 0.8462], ["Ti", 0.8928, 0.5966, 0.7507], ["Hf", 0.3332, 0.4978, 0.7026], ["Hf", 0.4166, 0.5355, 0.9249], ["N", 0.4666, 0.5588, 0.7872], ["O", 0.0783, 0.7501, 0.7692], ["N", 0.3713, 0.676, 0.9582], ["O", 0.0325, 0.9861, 0.7846], ["Ti", 0.4976, 0.845, 0.9387], ["O", 0.7033, 0.4047, 0.9317], ["O", 0.4276, 0.2172, 0.8806], ["Ti", 0.808, 0.1345, 0.7099], ["Ti", 0.5907, 0.8286, 0.7506], ["O", 0.9012, 0.0989, 0.8117], ["O", 0.452, 0.0777, 0.8388], ["O", 0.6406, 0.8274, 0.6684], ["Hf", 0.852, 0.9196, 0.9284], ["O", 0.8946, 0.371, 0.8998], ["O", 0.9534, 0.0975, 0.7138], ["O", 0.1594, 0.3106, 0.9589], ["O", 0.5385, 0.9861, 0.9628], ["Hf", 0.0882, 0.3974, 0.7577], ["Ti", 0.1768, 0.6569, 0.6942], ["Hf", 0.3028, 0.7009, 0.8796], ["Ti", 0.0936, 0.6124, 0.8203], ["O", 0.1844, 0.3173, 0.7285], ["N", 0.2186, 0.9224, 0.8757], ["N", 0.6194, 0.1054, 0.7922], ["O", 0.8104, 0.2197, 0.96], ["O", 0.1638, 0.8383, 0.6719], ["N", 0.9438, 0.7844, 0.9193], ["O", 0.494, 0.7328, 0.9026], ["Ti", 0.5984, 0.7009, 0.8685], ["O", 0.1829, 0.3221, 0.6728], ["O", 0.691, 0.3738, 0.668], ["O", 0.2632, 0.0875, 0.9352], ["O", 0.186, 0.796, 0.9612], ["O", 0.6798, 0.9056, 0.8333], ["O", 0.1815, 0.0345, 0.7199], ["Hf", 0.1644, 0.8768, 0.9224], ["O", 0.2029, 0.5779, 0.7889], ["O", 0.0096, 0.0201, 0.9597], ["O", 0.7333, 0.8302, 0.7696], ["N", 0.6346, 0.9713, 0.7232], ["Hf", 0.4911, 0.284, 0.9275], ["N", 0.7688, 0.8453, 0.8862], ["Ti", 0.0981, 0.9239, 0.7558], ["O", 0.7713, 0.5834, 0.7845], ["Hf", 0.3414, 0.0191, 0.6944], ["O", 0.3001, 0.9696, 0.7662], ["O", 0.2526, 0.1004, 0.8217], ["O", 0.9969, 0.5164, 0.9574], ["Hf", 0.9198, 0.7952, 0.8706], ["O", 0.4847, 0.4893, 0.6716], ["Hf", 0.8904, 0.5564, 0.9161], ["Ti", 0.7524, 0.2126, 0.9227], ["O", 0.7936, 0.1936, 0.8504], ["O", 0.3079, 0.8313, 0.7179], ["O", 0.4994, 0.1707, 0.7205], ["Hf", 0.5094, 0.9323, 0.8206], ["O", 0.6799, 0.8409, 0.9556], ["N", 0.0146, 0.7342, 0.8325], ["O", 0.0128, 0.0936, 0.9057], ["O", 0.7683, 0.0658, 0.9088], ["Hf", 0.1189, 0.1767, 0.823], ["Ti", 0.1241, 0.1666, 0.7009], ["Hf", 0.4893, 0.1314, 0.7645], ["O", 0.8548, 0.6807, 0.6698], ["Hf", 0.795, 0.5401, 0.8289], ["O", 0.0228, 0.9846, 0.671], ["Ti", 0.5161, 0.8378, 0.6903], ["Ti", 0.1901, 0.9112, 0.8342], ["N", 0.363, 0.1867, 0.6722], ["Ti", 0.3321, 0.506, 0.8132], ["O", 0.6045, 0.3842, 0.8337], ["O", 0.8005, 0.1302, 0.6704], ["O", 0.7448, 0.7038, 0.8377], ["O", 0.4509, 0.4273, 0.7268], ["N", 0.1108, 0.6674, 0.9074]]}, "structure_after_r2scan": {"lattice_angstrom": [[9.567, 5.524, 0.0], [-9.567, 5.524, 0.0], [0.0, 0.0, 44.584]], "sites_fractional": [["Ga", 0.0037, 0.503, 0.6279], ["Ga", 0.1665, 0.8355, 0.6286], ["Ga", 0.0021, 0.0002, 0.6294], ["Ga", 0.1681, 0.3326, 0.6308], ["Ga", 0.3337, 0.6668, 0.6303], ["Ga", 0.3366, 0.1732, 0.6302], ["Ga", 0.4976, 0.5015, 0.6299], ["Ga", 0.6658, 0.8343, 0.6281], ["Ga", 0.4975, 0.9993, 0.6282], ["Ga", 0.6692, 0.3377, 0.6269], ["Ga", 0.8335, 0.6676, 0.6279], ["Ga", 0.8303, 0.164, 0.6303], ["N", 0.1699, 0.6709, 0.6145], ["N", 0.3322, 0.0029, 0.6148], ["N", 0.1672, 0.1677, 0.6152], ["N", 0.3311, 0.4995, 0.6151], ["N", 0.4985, 0.8336, 0.614], ["N", 0.5026, 0.3384, 0.6142], ["N", 0.6657, 0.6666, 0.6152], ["N", 0.8353, 0.0003, 0.6153], ["N", 0.6656, 0.1673, 0.6152], ["N", 0.8371, 0.5032, 0.6138], ["N", 0.0005, 0.8342, 0.6142], ["N", 0.9996, 0.3315, 0.6163], ["Ga", 0.1679, 0.6678, 0.5711], ["Ga", 0.333, 0.0007, 0.5712], ["Ga", 0.167, 0.1671, 0.5716], ["Ga", 0.3328, 0.4999, 0.5715], ["Ga", 0.4991, 0.8329, 0.5709], ["Ga", 0.4998, 0.334, 0.571], ["Ga", 0.666, 0.6661, 0.5712], ["Ga", 0.834, 0.0002, 0.5714], ["Ga", 0.6665, 0.1664, 0.5712], ["Ga", 0.8342, 0.5008, 0.5705], ["Ga", 0.0004, 0.8338, 0.5708], ["Ga", 0.0003, 0.3326, 0.5718], ["N", 0.0, 0.5, 0.5567], ["N", 0.1667, 0.8333, 0.5567], ["N", 0.0, 0.0, 0.5567], ["N", 0.1667, 0.3333, 0.5567], ["N", 0.3333, 0.6667, 0.5567], ["N", 0.3333, 0.1667, 0.5567], ["N", 0.5, 0.5, 0.5567], ["N", 0.6667, 0.8333, 0.5567], ["N", 0.5, 0.0, 0.5567], ["N", 0.6667, 0.3333, 0.5567], ["N", 0.8333, 0.6667, 0.5567], ["N", 0.8333, 0.1667, 0.5567], ["Ga", 0.0, 0.5, 0.5128], ["Ga", 0.1667, 0.8333, 0.5128], ["Ga", 0.0, 0.0, 0.5128], ["Ga", 0.1667, 0.3333, 0.5128], ["Ga", 0.3333, 0.6667, 0.5128], ["Ga", 0.3333, 0.1667, 0.5128], ["Ga", 0.5, 0.5, 0.5128], ["Ga", 0.6667, 0.8333, 0.5128], ["Ga", 0.5, 0.0, 0.5128], ["Ga", 0.6667, 0.3333, 0.5128], ["Ga", 0.8333, 0.6667, 0.5128], ["Ga", 0.8333, 0.1667, 0.5128], ["N", 0.1667, 0.6667, 0.4984], ["N", 0.3333, 1.0, 0.4984], ["N", 0.1667, 0.1667, 0.4984], ["N", 0.3333, 0.5, 0.4984], ["N", 0.5, 0.8333, 0.4984], ["N", 0.5, 0.3333, 0.4984], ["N", 0.6667, 0.6667, 0.4984], ["N", 0.8333, 1.0, 0.4984], ["N", 0.6667, 0.1667, 0.4984], ["N", 0.8333, 0.5, 0.4984], ["N", 0.0, 0.8333, 0.4984], ["N", 1.0, 0.3333, 0.4984], ["Ga", 0.1667, 0.6667, 0.4546], ["Ga", 0.3333, 1.0, 0.4546], ["Ga", 0.1667, 0.1667, 0.4546], ["Ga", 0.3333, 0.5, 0.4546], ["Ga", 0.5, 0.8333, 0.4546], ["Ga", 0.5, 0.3333, 0.4546], ["Ga", 0.6667, 0.6667, 0.4546], ["Ga", 0.8333, 1.0, 0.4546], ["Ga", 0.6667, 0.1667, 0.4546], ["Ga", 0.8333, 0.5, 0.4546], ["Ga", 0.0, 0.8333, 0.4546], ["Ga", 1.0, 0.3333, 0.4546], ["N", 0.0, 0.5, 0.4402], ["N", 0.1667, 0.8333, 0.4402], ["N", 0.0, 0.0, 0.4402], ["N", 0.1667, 0.3333, 0.4402], ["N", 0.3333, 0.6667, 0.4402], ["N", 0.3333, 0.1667, 0.4402], ["N", 0.5, 0.5, 0.4402], ["N", 0.6667, 0.8333, 0.4402], ["N", 0.5, 0.0, 0.4402], ["N", 0.6667, 0.3333, 0.4402], ["N", 0.8333, 0.6667, 0.4402], ["N", 0.8333, 0.1667, 0.4402], ["Ga", 0.0, 0.5, 0.3963], ["Ga", 0.1667, 0.8333, 0.3963], ["Ga", 0.0, 0.0, 0.3963], ["Ga", 0.1667, 0.3333, 0.3963], ["Ga", 0.3333, 0.6667, 0.3963], ["Ga", 0.3333, 0.1667, 0.3963], ["Ga", 0.5, 0.5, 0.3963], ["Ga", 0.6667, 0.8333, 0.3963], ["Ga", 0.5, 0.0, 0.3963], ["Ga", 0.6667, 0.3333, 0.3963], ["Ga", 0.8333, 0.6667, 0.3963], ["Ga", 0.8333, 0.1667, 0.3963], ["N", 0.1667, 0.6667, 0.3819], ["N", 0.3333, 1.0, 0.3819], ["N", 0.1667, 0.1667, 0.3819], ["N", 0.3333, 0.5, 0.3819], ["N", 0.5, 0.8333, 0.3819], ["N", 0.5, 0.3333, 0.3819], ["N", 0.6667, 0.6667, 0.3819], ["N", 0.8333, 1.0, 0.3819], ["N", 0.6667, 0.1667, 0.3819], ["N", 0.8333, 0.5, 0.3819], ["N", 0.0, 0.8333, 0.3819], ["N", 1.0, 0.3333, 0.3819], ["H", 0.3333, 1.0, 0.3591], ["H", 0.1667, 0.1667, 0.3591], ["H", 0.3333, 0.5, 0.3591], ["H", 0.5, 0.8333, 0.3591], ["H", 0.6667, 0.6667, 0.3591], ["H", 0.6667, 0.1667, 0.3591], ["H", 0.8333, 0.5, 0.3591], ["H", 0.0, 0.8333, 0.3591], ["H", 1.0, 0.3333, 0.3591], ["Ga", 0.9953, 0.4948, 0.9992], ["Ga", 0.1692, 0.8265, 0.0009], ["Ga", 0.0038, 0.0037, 0.0003], ["Ga", 0.1666, 0.3298, 0.9996], ["Ga", 0.3386, 0.666, 0.0003], ["Ga", 0.3487, 0.1698, 0.0007], ["Ga", 0.4979, 0.4973, 0.9991], ["Ga", 0.6676, 0.8375, 0.9981], ["Ga", 0.5018, 0.9985, 0.0011], ["Ga", 0.644, 0.3176, 0.9988], ["Ga", 0.8309, 0.6638, 0.0063], ["Ga", 0.8291, 0.1713, 0.9987], ["N", 0.165, 0.6586, 0.015], ["N", 0.3327, 0.9957, 0.0145], ["N", 0.1749, 0.1652, 0.0138], ["N", 0.3324, 0.4968, 0.0143], ["N", 0.5031, 0.8318, 0.0156], ["N", 0.5001, 0.3411, 0.0177], ["N", 0.666, 0.6691, 0.0134], ["N", 0.8346, 0.0044, 0.0131], ["N", 0.6642, 0.1673, 0.0155], ["N", 0.8236, 0.491, 0.0121], ["N", 0.0007, 0.8315, 0.0138], ["N", 0.9996, 0.3318, 0.0139], ["Ga", 0.167, 0.6651, 0.0582], ["Ga", 0.3339, 0.9999, 0.0582], ["Ga", 0.169, 0.1674, 0.0578], ["Ga", 0.3331, 0.4994, 0.0578], ["Ga", 0.5004, 0.8331, 0.0584], ["Ga", 0.5002, 0.3347, 0.0595], ["Ga", 0.6641, 0.6669, 0.0582], ["Ga", 0.8326, 0.0009, 0.0573], ["Ga", 0.6665, 0.1668, 0.0584], ["Ga", 0.8315, 0.4964, 0.058], ["Ga", 0.0017, 0.8348, 0.0586], ["Ga", 0.0001, 0.3328, 0.0577], ["N", 0.0, 0.5, 0.0726], ["N", 0.1667, 0.8333, 0.0726], ["N", 0.0, 0.0, 0.0726], ["N", 0.1667, 0.3333, 0.0726], ["N", 0.3333, 0.6667, 0.0726], ["N", 0.3333, 0.1667, 0.0726], ["N", 0.5, 0.5, 0.0726], ["N", 0.6667, 0.8333, 0.0726], ["N", 0.5, 0.0, 0.0726], ["N", 0.6667, 0.3333, 0.0726], ["N", 0.8333, 0.6667, 0.0726], ["N", 0.8333, 0.1667, 0.0726], ["Ga", 0.0, 0.5, 0.1165], ["Ga", 0.1667, 0.8333, 0.1165], ["Ga", 0.0, 0.0, 0.1165], ["Ga", 0.1667, 0.3333, 0.1165], ["Ga", 0.3333, 0.6667, 0.1165], ["Ga", 0.3333, 0.1667, 0.1165], ["Ga", 0.5, 0.5, 0.1165], ["Ga", 0.6667, 0.8333, 0.1165], ["Ga", 0.5, 0.0, 0.1165], ["Ga", 0.6667, 0.3333, 0.1165], ["Ga", 0.8333, 0.6667, 0.1165], ["Ga", 0.8333, 0.1667, 0.1165], ["N", 0.1667, 0.6667, 0.1309], ["N", 0.3333, 1.0, 0.1309], ["N", 0.1667, 0.1667, 0.1309], ["N", 0.3333, 0.5, 0.1309], ["N", 0.5, 0.8333, 0.1309], ["N", 0.5, 0.3333, 0.1309], ["N", 0.6667, 0.6667, 0.1309], ["N", 0.8333, 1.0, 0.1309], ["N", 0.6667, 0.1667, 0.1309], ["N", 0.8333, 0.5, 0.1309], ["N", 0.0, 0.8333, 0.1309], ["N", 1.0, 0.3333, 0.1309], ["Ga", 0.1667, 0.6667, 0.1748], ["Ga", 0.3333, 1.0, 0.1748], ["Ga", 0.1667, 0.1667, 0.1748], ["Ga", 0.3333, 0.5, 0.1748], ["Ga", 0.5, 0.8333, 0.1748], ["Ga", 0.5, 0.3333, 0.1748], ["Ga", 0.6667, 0.6667, 0.1748], ["Ga", 0.8333, 1.0, 0.1748], ["Ga", 0.6667, 0.1667, 0.1748], ["Ga", 0.8333, 0.5, 0.1748], ["Ga", 0.0, 0.8333, 0.1748], ["Ga", 1.0, 0.3333, 0.1748], ["N", 0.0, 0.5, 0.1891], ["N", 0.1667, 0.8333, 0.1891], ["N", 0.0, 0.0, 0.1891], ["N", 0.1667, 0.3333, 0.1891], ["N", 0.3333, 0.6667, 0.1891], ["N", 0.3333, 0.1667, 0.1891], ["N", 0.5, 0.5, 0.1891], ["N", 0.6667, 0.8333, 0.1891], ["N", 0.5, 0.0, 0.1891], ["N", 0.6667, 0.3333, 0.1891], ["N", 0.8333, 0.6667, 0.1891], ["N", 0.8333, 0.1667, 0.1891], ["Ga", 0.0, 0.5, 0.233], ["Ga", 0.1667, 0.8333, 0.233], ["Ga", 0.0, 0.0, 0.233], ["Ga", 0.1667, 0.3333, 0.233], ["Ga", 0.3333, 0.6667, 0.233], ["Ga", 0.3333, 0.1667, 0.233], ["Ga", 0.5, 0.5, 0.233], ["Ga", 0.6667, 0.8333, 0.233], ["Ga", 0.5, 0.0, 0.233], ["Ga", 0.6667, 0.3333, 0.233], ["Ga", 0.8333, 0.6667, 0.233], ["Ga", 0.8333, 0.1667, 0.233], ["N", 0.1667, 0.6667, 0.2474], ["N", 0.3333, 1.0, 0.2474], ["N", 0.1667, 0.1667, 0.2474], ["N", 0.3333, 0.5, 0.2474], ["N", 0.5, 0.8333, 0.2474], ["N", 0.5, 0.3333, 0.2474], ["N", 0.6667, 0.6667, 0.2474], ["N", 0.8333, 1.0, 0.2474], ["N", 0.6667, 0.1667, 0.2474], ["N", 0.8333, 0.5, 0.2474], ["N", 0.0, 0.8333, 0.2474], ["N", 1.0, 0.3333, 0.2474], ["H", 0.3333, 1.0, 0.2702], ["H", 0.1667, 0.1667, 0.2702], ["H", 0.3333, 0.5, 0.2702], ["H", 0.5, 0.8333, 0.2702], ["H", 0.6667, 0.6667, 0.2702], ["H", 0.6667, 0.1667, 0.2702], ["H", 0.8333, 0.5, 0.2702], ["H", 0.0, 0.8333, 0.2702], ["H", 1.0, 0.3333, 0.2702], ["O", 0.456, 0.8866, 0.8648], ["O", 0.0157, 0.5269, 0.6686], ["Ti", 0.1532, 0.1783, 0.9325], ["O", 0.8238, 0.5648, 0.8748], ["N", 0.1958, 0.5678, 0.7271], ["Ti", 0.4151, 0.0221, 0.8801], ["Hf", 0.8109, 0.2166, 0.8021], ["O", 0.354, 0.8618, 0.9152], ["O", 0.9385, 0.8215, 0.7312], ["O", 0.8567, 0.3279, 0.7107], ["Ti", 0.1659, 0.6158, 0.9402], ["N", 0.7231, 0.4861, 0.7254], ["O", 0.3238, 0.3223, 0.9163], ["O", 0.3104, 0.3356, 0.8356], ["Ti", 0.847, 0.4708, 0.6951], ["Ti", 0.416, 0.242, 0.841], ["Hf", 0.8448, 0.0471, 0.8647], ["Hf", 0.5313, 0.3597, 0.6948], ["O", 0.5464, 0.545, 0.891], ["O", 0.8899, 0.2277, 0.7608], ["N", 0.3275, 0.6598, 0.673], ["O", 0.2694, 0.8103, 0.8169], ["N", 0.9748, 0.9675, 0.8454], ["O", 0.5554, 0.1389, 0.9113], ["O", 0.4851, 0.2908, 0.7786], ["O", 0.2346, 0.529, 0.9106], ["Hf", 0.5648, 0.4823, 0.7643], ["N", 0.1287, 0.5425, 0.8526], ["Ti", 0.9582, 0.3655, 0.8606], ["O", 0.4505, 0.823, 0.7773], ["O", 0.4885, 0.6986, 0.7217], ["N", 0.8986, 0.4263, 0.8226], ["Ti", 0.9854, 0.8202, 0.691], ["O", 0.1441, 0.3275, 0.7938], ["Hf", 0.2542, 0.7491, 0.7607], ["O", 0.9965, 0.6487, 0.7123], ["O", 0.5013, 0.4813, 0.9584], ["O", 0.4889, 0.2148, 0.9699], ["O", 0.4667, 0.971, 0.6696], ["O", 0.0329, 0.2469, 0.857], ["O", 0.9495, 0.4897, 0.7623], ["Hf", 0.8215, 0.8764, 0.8081], ["O", 0.4094, 0.6375, 0.8471], ["Ti", 0.8881, 0.6008, 0.7508], ["Hf", 0.3291, 0.4988, 0.7029], ["Hf", 0.411, 0.5309, 0.9249], ["N", 0.4548, 0.5479, 0.7883], ["O", 0.0745, 0.756, 0.7685], ["N", 0.3645, 0.6729, 0.9582], ["O", 0.0249, 0.9851, 0.7846], ["Ti", 0.4879, 0.8401, 0.9383], ["O", 0.6956, 0.3971, 0.9325], ["O", 0.4171, 0.2092, 0.8807], ["Ti", 0.8056, 0.139, 0.7101], ["Ti", 0.5865, 0.8328, 0.7501], ["O", 0.8888, 0.0887, 0.8113], ["O", 0.4474, 0.0734, 0.8391], ["O", 0.6357, 0.8303, 0.6685], ["Hf", 0.8463, 0.9155, 0.9282], ["O", 0.8845, 0.363, 0.8999], ["O", 0.9478, 0.0978, 0.7144], ["O", 0.1563, 0.3072, 0.9591], ["O", 0.5385, 0.9856, 0.9621], ["Hf", 0.0798, 0.3955, 0.7574], ["Ti", 0.1743, 0.6603, 0.6947], ["Hf", 0.2919, 0.6904, 0.8795], ["Ti", 0.0798, 0.6015, 0.8195], ["O", 0.1794, 0.3196, 0.7284], ["N", 0.21, 0.916, 0.8757], ["N", 0.6117, 0.0965, 0.7922], ["O", 0.8093, 0.2166, 0.9599], ["O", 0.1606, 0.8427, 0.6717], ["N", 0.9345, 0.7762, 0.9191], ["O", 0.4889, 0.7301, 0.903], ["Ti", 0.5896, 0.6963, 0.8687], ["O", 0.1802, 0.3238, 0.6727], ["O", 0.6909, 0.3778, 0.668], ["O", 0.2604, 0.0838, 0.9354], ["O", 0.1767, 0.7927, 0.9612], ["O", 0.6681, 0.8951, 0.8332], ["O", 0.1792, 0.0411, 0.7196], ["Hf", 0.1543, 0.873, 0.9223], ["O", 0.195, 0.5733, 0.7886], ["O", 0.0074, 0.0126, 0.9595], ["O", 0.7252, 0.824, 0.7687], ["N", 0.6284, 0.9768, 0.7231], ["Hf", 0.4841, 0.274, 0.9266], ["N", 0.7613, 0.8398, 0.8863], ["Ti", 0.0961, 0.9292, 0.7557], ["O", 0.7644, 0.5823, 0.7845], ["Hf", 0.3396, 0.0231, 0.6947], ["O", 0.2981, 0.9739, 0.7649], ["O", 0.2434, 0.0913, 0.8212], ["O", 0.9921, 0.5121, 0.9577], ["Hf", 0.9087, 0.7869, 0.8704], ["O", 0.4811, 0.4904, 0.6713], ["Hf", 0.8801, 0.5491, 0.9159], ["Ti", 0.7461, 0.2051, 0.9228], ["O", 0.7821, 0.1855, 0.8503], ["O", 0.3038, 0.8322, 0.7179], ["O", 0.4994, 0.1743, 0.7196], ["Hf", 0.499, 0.9252, 0.8201], ["O", 0.6774, 0.8377, 0.9561], ["N", 0.0037, 0.7266, 0.8315], ["O", 0.0099, 0.0877, 0.9057], ["O", 0.7643, 0.0604, 0.9088], ["Hf", 0.1079, 0.1665, 0.822], ["Ti", 0.1185, 0.1675, 0.7011], ["Hf", 0.489, 0.1303, 0.7635], ["O", 0.8508, 0.6848, 0.6695], ["Hf", 0.7812, 0.5313, 0.8288], ["O", 0.0194, 0.9887, 0.6709], ["Ti", 0.5096, 0.8391, 0.69], ["Ti", 0.1769, 0.9007, 0.8337], ["N", 0.3626, 0.1884, 0.6717], ["Ti", 0.3191, 0.4966, 0.8138], ["O", 0.5927, 0.3747, 0.8333], ["O", 0.7979, 0.1331, 0.6705], ["O", 0.7352, 0.6957, 0.8378], ["O", 0.4481, 0.4295, 0.7265], ["N", 0.1013, 0.6609, 0.9074]]}, "definitions": "The barrier for holes is the channel's valence edge less the insulator's, and that for electrons is the insulator's conduction edge less the channel's. By our own rule, the glass's valence edge passes over one filled level for every 20 anions, which in oxides usually puts it 0.2 to 0.7 eV under the highest, and with nitrogen can put it further. Its conduction edge passes over up to as many empty levels that are spread over fewer than ten atoms.", "run_times": ["r²SCAN and HSE06 on the channel's crystal (4 atoms): 11 s on 16 vCPUs (Intel Xeon).", "melt, quench and vibrations of the glass with PET-MAD, 6 runs (107 atoms): 1,925 to 3,617 s each on 4 vCPUs (AMD EPYC).", "r²SCAN relaxation of the glass in the DFT code, 6 runs (107 atoms): 217 to 420 s each on 16 vCPUs (AMD EPYC).", "levels of the glass in the DFT code, once with HSE06 and twice with dielectric-dependent PBE0, 6 runs (107 atoms): 442 to 1,060 s each on 16 vCPUs (AMD EPYC, Intel Xeon).", "melt and quench of the insulator on the channel with PET-MAD, 10 runs (289 atoms): 718 to 3,308 s each on 16 vCPUs (AMD EPYC, Intel Xeon).", "r²SCAN relaxation of the stack in the DFT code, 10 runs (379 atoms): 534 to 1,065 s each on 16 vCPUs (AMD EPYC, Intel Xeon)."]}